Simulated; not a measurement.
{"formula": "C8H7BrClNO", "space_group": "P2_1/c", "property": "electric field gradients and quadrupole couplings", "method": {"name": "r²SCAN+rVV10", "program": "dft", "known_error": "In our tests on 74 crystals, 83 quadrupole couplings of various elements lay typically 10% from the measured ones, and within 25% four times in five, though small ones can be far off."}, "notes": ["The gradients are for atoms at rest. Vzz is the tensor's principal value of largest size. A coupling is the size of eQVzz/h, for the isotope's tabulated quadrupole moment Q (Stone, IAEA, INDC(NDS)-0833, 2021). A site's number counts its element's sites in the structure's order.", "Our tests had no ²H, and no ¹⁴N in a molecule. Where water or a CH₃, NH₃ or NH₄ group turns, a measured coupling is an average, and can be far smaller.", "The remaining notes are on the crystal's structure and ground state.", "In a crystal of molecules, the gap in r²SCAN+rVV10 was typically 35 to 45% narrower than by G₀W₀ in our tests."], "caution": "Some of these results are doubtful; see the notes after them.", "structure": {"cell": {"a": 9.391, "b": 4.656, "c": 20.253, "beta": 105.16}, "sites": [["C", "4e", 0.0187, 0.2131, 0.3764], ["C", "4e", 0.0716, 0.1643, 0.8248], ["C", "4e", 0.0785, 0.2074, 0.9439], ["C", "4e", 0.1835, 0.5392, 0.3408], ["C", "4e", 0.1929, 0.0069, 0.9611], ["C", "4e", 0.2437, 0.6154, 0.4085], ["C", "4e", 0.2862, 0.1025, 0.0835], ["C", "4e", 0.3691, 0.5408, 0.6493], ["H", "4e", 0.0254, 0.2241, 0.7718], ["H", "4e", 0.0698, 0.5565, 0.1357], ["H", "4e", 0.037, 0.2024, 0.4844], ["H", "4e", 0.2246, 0.6409, 0.3012], ["H", "4e", 0.2773, 0.7903, 0.5383], ["H", "4e", 0.3507, 0.7713, 0.6497], ["H", "4e", 0.4864, 0.0045, 0.1577], ["O", "4e", 0.258, 0.1396, 0.5799], ["N", "4e", 0.2554, 0.5772, 0.5292], ["Br", "4e", 0.3145, 0.1203, 0.2279], ["Cl", "4e", 0.386, 0.6363, 0.9283]], "relaxed_in": "r²SCAN+rVV10", "starting_structure": "a measured one from the Crystallography Open Database"}, "values": {"sites": {"C1": {"Vzz_1e21_V_per_m2": 3.02, "asymmetry": 0.06}, "C2": {"Vzz_1e21_V_per_m2": 2.91, "asymmetry": 0.12}, "C3": {"Vzz_1e21_V_per_m2": 2.65, "asymmetry": 0.34}, "C4": {"Vzz_1e21_V_per_m2": 2.52, "asymmetry": 0.32}, "C5": {"Vzz_1e21_V_per_m2": -2.4, "asymmetry": 0.25}, "C6": {"Vzz_1e21_V_per_m2": -3.23, "asymmetry": 0.94}, "C7": {"Vzz_1e21_V_per_m2": 3.42, "asymmetry": 0.49}, "C8": {"Vzz_1e21_V_per_m2": 4.23, "asymmetry": 0.34}, "H1": {"Vzz_1e21_V_per_m2": 2.87, "asymmetry": 0.07, "isotope": "2H", "quadrupole_coupling_size_MHz": 0.198, "highest_NQR_line_MHz": 0.152}, "H2": {"Vzz_1e21_V_per_m2": 2.8, "asymmetry": 0.06, "isotope": "2H", "quadrupole_coupling_size_MHz": 0.194, "highest_NQR_line_MHz": 0.148}, "H3": {"Vzz_1e21_V_per_m2": 2.93, "asymmetry": 0.06, "isotope": "2H", "quadrupole_coupling_size_MHz": 0.202, "highest_NQR_line_MHz": 0.155}, "H4": {"Vzz_1e21_V_per_m2": 2.81, "asymmetry": 0.07, "isotope": "2H", "quadrupole_coupling_size_MHz": 0.194, "highest_NQR_line_MHz": 0.149}, "H5": {"Vzz_1e21_V_per_m2": 3.07, "asymmetry": 0.22, "isotope": "2H", "quadrupole_coupling_size_MHz": 0.212, "highest_NQR_line_MHz": 0.171}, "H6": {"Vzz_1e21_V_per_m2": 2.62, "asymmetry": 0.06, "isotope": "2H", "quadrupole_coupling_size_MHz": 0.181, "highest_NQR_line_MHz": 0.139}, "H7": {"Vzz_1e21_V_per_m2": 2.75, "asymmetry": 0.04, "isotope": "2H", "quadrupole_coupling_size_MHz": 0.19, "highest_NQR_line_MHz": 0.145}, "O": {"Vzz_1e21_V_per_m2": -14.6, "asymmetry": 0.32, "isotope": "17O", "quadrupole_coupling_size_MHz": 9.05, "highest_NQR_line_MHz": 2.66}, "N": {"Vzz_1e21_V_per_m2": -7.1, "asymmetry": 0.44, "isotope": "14N", "quadrupole_coupling_size_MHz": 3.51, "highest_NQR_line_MHz": 3.01}, "Br": {"Vzz_1e21_V_per_m2": 77.5, "asymmetry": 0.03, "isotope": "79Br", "quadrupole_coupling_size_MHz": 578, "highest_NQR_line_MHz": 289}, "Cl": {"Vzz_1e21_V_per_m2": 35.1, "asymmetry": 0.12, "Vzz_axis": "towards a neighbouring C", "isotope": "35Cl", "quadrupole_coupling_size_MHz": 69.4, "highest_NQR_line_MHz": 34.8}}}, "ground_state": {"method": "r²SCAN+rVV10", "program": "dft", "energy_above_hull_meV_per_atom": 274, "magnetic_order": "none"}, "notes_on_the_results": {"notes": ["Among the atoms of Cl, Vzz lies along 2 different directions.", "By Löwdin's projections, Cl's p orbital along the axis of Vzz holds 1.28 electrons, and the two across it 1.94 each on average. These counts move charge from anions to cations, so they compare only between sites with like neighbours, and to about 0.03 electron. In our tests such counts followed large changes of a gradient, but not always those of about 10%.", "Where the asymmetry is near 1, Vzz's sign and axis say little.", "The remaining notes are on the crystal's structure and ground state.", "Its volume ends 7% smaller than in the measured structure from which it began. The calculation leaves out thermal and zero-point expansion."]}, "run_times": {"this_property": ["r²SCAN+rVV10 single point with electric field gradients (76 atoms, 48 k-points): 59 s on 16 vCPUs (Intel Xeon).", "r²SCAN+rVV10 single point (76 atoms, 48 k-points): 62 s on 16 vCPUs (Intel Xeon).", "Together these used 32 vCPU-minutes."]}}